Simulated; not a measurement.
{"formula": "Sr2Bi2CuO6", "space_group": "Cccm", "property": "altermagnetism and spin splitting", "method": {"name": "r²SCAN+U+rVV10 (U = 3 eV on Cu)", "program": "The DFT code and BoltzTraP2 26.3.1", "known_error": "Its classing of a given order agreed with a second analysis for all 137 antiferromagnets in our tests, and r²SCAN overstated the largest splitting by 40% in the one metal that we set against photoemission (Yang et al., arXiv:2405.12575)."}, "notes": ["These values belong to the calculated collinear order, which may well not be the real one, and another order would have others.", "In the calculated order, spins are opposed in all of the Cu–Cu pairs at 3.74 Å and in none at 5.08 Å. The real crystal's pattern can be another.", "The remaining notes are on the crystal's structure and ground state.", "r²SCAN+U+rVV10 can choose the wrong magnetic order, or give one to a crystal that really has none."], "caution": "Some of these results are doubtful; see the notes after them.", "structure": {"cell": {"a": 5.485, "b": 24.921, "c": 5.08}, "sites": [["Sr", "8l", 0.2465, 0.6802, 0], ["Bi", "8l", 0.2279, 0.064, 0], ["Cu", "4e", 0.25, 0.25, 0], ["O", "8h", 0, 0.2488, 0.25], ["O", "8l", 0.1572, 0.933, 0], ["O", "8l", 0.2287, 0.3557, 0]], "relaxed_in": "r²SCAN+U+rVV10 (U = 3 eV on Cu)", "starting_structure": "a calculated one from the Open Quantum Materials Database"}, "values": {"is_altermagnet": true, "largest_spin_moment_within_a_sphere_μB": 0.51, "wave_type": "d", "mean_splitting_in_the_top_1_eV_of_filled_states_eV": 0.003, "mean_splitting_in_the_bottom_1_eV_of_empty_states_eV": 0.003, "largest_splitting_in_those_filled_states_eV": 0.027, "largest_spin_polarisation_of_a_current_percent": null, "is_clearly_below_other_sorts_of_order": false, "best_other_order_less_best_altermagnet_meV_per_magnetic_atom": 0.0}, "ground_state": {"method": "r²SCAN+U+rVV10", "program": "dft", "energy_above_hull_meV_per_atom": 51, "magnetic_order": "antiferromagnetic"}, "notes_on_the_results": {"notes": ["It is an altermagnet, of d-wave type. No translation or inversion takes one spin's atoms to the other's, but a twofold rotation does. So the two spins' bands are split, with a sign that changes across two surfaces through Γ. Of the orders that were searched, the best that isn't an altermagnet lies within 4 meV per Cu of it, which is too close to rank. That compares the best order of each sort on the structure and k-points of the search's rougher runs, and so leaves out what each gains by relaxing. The two oppose about the same shares of the near pairs of spins, so a list of orders by those shares may show them as one. An order that alternates from cell to cell is no altermagnet. For each of the 5 distinct ways to double the cell, the one that is most like this order was also run, with no atom moved from this order's own relaxed structure. The lowest of those, which alternates across the (010) planes, lies within 4 meV per Cu of it, which is too close to rank. The energy that is given for the best other order counts the lowest of the doubled cells too.", "The splittings leave out spin–orbit coupling, and are between each band and the same band of the other spin at its k-point. A mean splitting is over a mesh of 251 k-points that is skewed to keep off the planes where symmetry allows no splitting. The largest splitting found in the top 1 eV of the filled states is 0.027 eV, between −1.00 and −0.97 eV from the Fermi level, at a point near k = (0.4, 0.5, 0.5). Bands are paired in order of energy, which understates a splitting where they cross. By BoltzTraP2, at 300 K and with one relaxation time for both spins, a current is polarised by 0% at most, which is less than the k-mesh resolves. Here k is in the reciprocal axes of the conventional cell.", "The remaining notes are on the crystal's structure and ground state.", "The crystal comes out as a metal with its U, which suits insulators: a U favours moments, and an order of charges or orbitals that would open a gap can be missed."]}, "run_times": {"this_property": ["r²SCAN+U+rVV10 single point with band energies (22 atoms, 270 k-points, bands at 125 k-points, spin-polarised): 86 s on 16 vCPUs (Intel Xeon).", "BoltzTraP2, band interpolation and Boltzmann transport for one spin (22 atoms, 5 bands, 190 irreducible k-points): 2 s on 16 vCPUs (AMD EPYC).", "r²SCAN+U+rVV10 single point, 6 runs (spin-polarised): from 54 s to 2.4 min (both of those: 44 atoms, 96 k-points) on 16 vCPUs (Intel Xeon), summing to 9.8 min.", "Together these used 3.0 vCPU-hours."]}}